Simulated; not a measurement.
{"material": "ZrO2 with Y on 12.5% of the cation sites, Si on 6.25% of the cation sites and compensating vacancies on 3.12% of the O sites, stress-free", "series": ["Fluorite oxides with 4 Y on cation sites, 2 Si on cation sites and 2 anion vacancies, in a cell of 32 formula units, stress-free: the host changes", "ZrO2 with 4 X on cation sites, 2 Si on cation sites and 2 anion vacancies, in a cell of 32 formula units, stress-free: the element X changes", "ZrO2 with 2n Y on cation sites, n Si on cation sites and n anion vacancies, in a cell of 32 formula units, stress-free: the number n changes", "ZrO2 with 4 Y on cation sites, 2 X on cation sites and 2 anion vacancies, in a cell of 32 formula units, stress-free: the element X changes"], "method": "Plane-wave PAW DFT in our DFT code, with static nuclei, in a neutral periodic cell of 32 formula units, Zr26Y4Si2O62. Structures were searched with the learned potential PET-MAD, which also proposed the steps, and relaxed on r²SCAN+rVV10's forces at the k-point (¼, ¼, ¼). Values in r²SCAN, PBEsol and LDA are each relaxed again in that functional, on its own lattice, and HSE06's are single points on the r²SCAN+rVV10 structures. Energies, gaps and charges are taken on four k-points that include Γ, after a search for lower electronic states, which also tries spin in the main method, and in the others if the gap is narrow. A gap is between the last filled and the first empty level there, a defect's included. The smooth cutoff is centred at 570 eV, or 510 eV in HSE06. The cell's edges are free and its angles held. The polar phase's long axis is a, its polar and spacer layers alternate along b, and its polar axis is c. Space groups are those of the pure oxides. The starting state was tested for a plateau by relaxing its atoms further, towards 0.001 eV/Å, and then its cell if they moved, and any fall of over 0.5 meV per formula unit was kept. The reversed states and any minimum on a route weren't tested so. The cations are in one fixed quasi-random arrangement. Coordinations are Hoppe's effective ones, with their weighted bond lengths. The dopants' and vacancies' sites aren't searched again in the reversed state, so it can differ in energy. Uniform reversal is a climbing elastic band on which the rows of anions along c are held in step, as is the ions' net shift along a and b. The atoms are otherwise free. A barrier is its top over the starting state. That top wasn't tested for a second unstable direction, so a lower way may lie beside it. The polarisation is half the charge that a reversal moves along c, by Berry phases. Those phases, and the images' and the reversed state's energies, are at (¼, ¼, ¼). The steepest slope is the field along c at which the band's own path would run downhill throughout. Nothing is relaxed in a field, so it only estimates the intrinsic coercive field. Real films switch by nuclei and moving walls, at lower fields. The free path holds no atoms, and its barrier depends on the cell's size. It was searched with PET-MAD, on which its way between the saddles rests. The other methods have only the saddle that is highest in the main one.", "known_errors": ["The checks against measurements give mean differences, for r²SCAN+rVV10 unless another method is named. Our marks were set beforehand. A value's is in brackets, and changes between compositions or stresses have to be within 50% of their size, with 80% going the right way.", "The polarisation by the tetragonal route, against spontaneous ones inferred from Y-doped HfO2 films: 12% off on 3 values (mark 20%). This met our marks.", "That polarisation, against √3 times the remanent one of (111) HfO2 films with Ce, Y or Zr: 2.1 times as large on 5 values (mark 20%); the changes are 46% off; 2 of 2 go the right way. This missed our marks. A remanent value counts only the part of a film that is polar and switches.", "The steepest slope of a uniform reversal's energy against its polarisation, on the route where it's least, against the coercive fields along c of (111) HfO2 films with Ce, Y or Zr: 7.7 times as large on 5 values (mark 50%). This missed our marks. Films switch by nuclei and moving walls.", "Barriers have no measured values. Other dopants weren't checked, nor the effects of vacancies or strain.", "VASP's r²SCAN+rVV10 differs by 4% on 22 barriers (of 74 meV per formula unit on average).", "In undoped crystals, on 24 barriers (of 106 meV per formula unit on average), the differences from the RPA are 5% for r²SCAN+rVV10, 7% for r²SCAN, 5% for PBEsol, 9% for LDA and 12% for HSE06.", "The free path is searched twice, the second time harder, and the lower sound one is kept. ", "Our DFT code warns that the Berry phases' mesh is coarse, but 2×2×4 k-points changed 15 polarisations by 0.3% at most.", "Another quasi-random arrangement of the dopants changed 48 uniform barriers by 11% on average, and 37 meV per formula unit at most."], "doubts": ["Some of these results are doubtful; see the notes after them."], "starting_state": {"r²SCAN+rVV10": {"a_b_c_A": [5.251, 5.095, 5.115], "volume_per_cation_site_A3": 34.21, "by_element": {"Y": {"coordination": 6.8, "bond_A": 2.287, "bader_charge_e": 2.26}, "Zr": {"coordination": 6.3, "bond_A": 2.132, "bader_charge_e": 2.68}, "Si": {"coordination": 4.3, "bond_A": 1.708, "bader_charge_e": 3.29}, "O": {"coordination": 3.0, "bond_A": 2.084, "bader_charge_e": -1.38}}, "mean_anion_shifts_from_fluorite_A": {"tetragonal_along_a": 0.304, "polar_along_c": 0.23, "antipolar_along_c": 0.22}}, "gap_eV": {"r²SCAN+rVV10": 4.24, "HSE06": 5.34}}, "uniform_reversal": {"by the tetragonal structure": {"motion": "The threefold oxygens go back through their fluorite sites, and the same layers end polar.", "no_band_to_a_reversed_state": "In r²SCAN+rVV10 the reversed state relaxed to a structure nearer to the tetragonal phase. It ended 0.45 Å rms from the pure tetragonal phase, with 9 atoms over 0.7 Å from its sites, and 23% of the way to the polar phase.", "barrier_to_the_tetragonal_phase_meV_per_formula_unit": {"r²SCAN+rVV10": 0.9}, "r²SCAN+rVV10": {"tetragonal_minimum": "a distorted one, in which only 67% of the Hf and Zr that could have eight bonds keep them", "anions'_mean_travel_against_the_cations_A": 0.23, "effective_charge_of_an_anion_over_that_travel_e": -2.0, "images": {"charge_switched_uC_per_cm2": [0.0, 2.7, 11.2, 19.7, 27.9, 35.7, 41.8], "energy_meV_per_formula_unit": [0.0, 0.9, -3.0, -8.0, -22.0, -38.6, -46.2], "largest_force_left_eV_per_A": 0.04}}, "top": {"r²SCAN+rVV10": {"a_b_c_A": [5.259, 5.096, 5.118], "volume_per_cation_site_A3": 34.29, "by_element": {"Y": {"coordination": 6.8, "bond_A": 2.286, "bader_charge_e": 2.26}, "Zr": {"coordination": 6.3, "bond_A": 2.131, "bader_charge_e": 2.68}, "Si": {"coordination": 4.0, "bond_A": 1.687, "bader_charge_e": 3.29}, "O": {"coordination": 3.0, "bond_A": 2.082, "bader_charge_e": -1.38}}, "mean_anion_shifts_from_fluorite_A": {"tetragonal_along_a": 0.306, "polar_along_c": 0.215, "antipolar_along_c": 0.21}}, "gap_eV": {"r²SCAN+rVV10": 4.24, "HSE06": 5.34}}}, "with the layers changing roles": {"motion": "The spacer layers turn polar as the polar ones turn into spacers. Halfway is the Pbcn structure, or the tetragonal one where the antipolar shift vanishes.", "no_band_to_a_reversed_state": "In r²SCAN+rVV10 the reversed state relaxed to a structure nearer to the tetragonal phase. It ended 0.35 Å rms from the pure tetragonal phase, with 3 atoms over 0.7 Å from its sites, and 21% of the way to the polar phase."}, "across the cation planes": {"motion": "The threefold oxygens go on through a plane of cations, by the Pbcm structure. That moves charge the opposite way to the other two routes.", "barrier_meV_per_formula_unit": {"r²SCAN+rVV10": 171.6, "PBEsol": 160.6, "LDA": 168.1, "HSE06": 195.0}, "polarisation_uC_per_cm2": {"r²SCAN+rVV10": 76.5, "PBEsol": 76.7, "LDA": 77.9}, "steepest_slope_as_a_field_there_and_back_MV_per_cm": {"r²SCAN+rVV10": [17.9, 24.9], "PBEsol": [16.9, 23.3], "LDA": [18.6, 22.8]}, "reversed_state's_energy_meV_per_formula_unit": {"r²SCAN+rVV10": 30.8, "PBEsol": 32.4, "LDA": 22.0}, "r²SCAN+rVV10": {"anions'_mean_travel_against_the_cations_A": 0.843, "effective_charge_of_an_anion_over_that_travel_e": -2.0, "images": {"charge_switched_uC_per_cm2": [0.0, 8.5, 19.2, 29.7, 42.2, 56.8, 72.9, 87.7, 102.4, 115.5, 127.0, 138.1, 146.1, 153.0], "energy_meV_per_formula_unit": [0.0, 10.6, 42.9, 78.5, 121.8, 147.9, 164.8, 171.7, 153.4, 122.8, 92.7, 53.8, 37.6, 30.8], "largest_force_left_eV_per_A": 0.04}}, "top": {"r²SCAN+rVV10": {"a_b_c_A": [5.291, 5.055, 5.051], "volume_per_cation_site_A3": 33.78, "by_element": {"Y": {"coordination": 6.6, "bond_A": 2.283, "bader_charge_e": 2.25}, "Zr": {"coordination": 6.0, "bond_A": 2.124, "bader_charge_e": 2.66}, "Si": {"coordination": 3.9, "bond_A": 1.681, "bader_charge_e": 3.27}, "O": {"coordination": 2.8, "bond_A": 2.067, "bader_charge_e": -1.37}}, "mean_anion_shifts_from_fluorite_A": {"tetragonal_along_a": 0.357, "polar_along_c": 0.707, "antipolar_along_c": 0.665}}, "gap_eV": {"r²SCAN+rVV10": 3.84, "HSE06": 4.92}}}}, "lowest_free_path_found": {"search": "PET-MAD relaxed 2 paths, towards 1 reversed state. The one that was kept, by its r²SCAN+rVV10 top, began as the route across the cation planes, taken by single rows of oxygen. It has 13 high summits in PET-MAD, of which r²SCAN+rVV10 refined 1.", "barrier_meV_per_formula_unit": {"r²SCAN+rVV10": 73.7, "r²SCAN": 77.7, "PBEsol": 68.5, "LDA": 69.5, "HSE06": 84.2}, "r²SCAN+rVV10": {"barrier_eV_per_cell": 2.36, "barrier_over_the_lowest_uniform_one": 0.43, "rows_of_oxygen_at_the_top": {"under a fifth of the way": 0, "on their way": 1, "over four fifths of the way": 7}}, "top": {"r²SCAN+rVV10": {"a_b_c_A": [5.257, 5.062, 5.101], "volume_per_cation_site_A3": 33.94, "by_element": {"Y": {"coordination": 6.7, "bond_A": 2.271, "bader_charge_e": 2.25}, "Zr": {"coordination": 6.4, "bond_A": 2.136, "bader_charge_e": 2.67}, "Si": {"coordination": 4.7, "bond_A": 1.746, "bader_charge_e": 3.29}, "O": {"coordination": 3.0, "bond_A": 2.089, "bader_charge_e": -1.37}}, "mean_anion_shifts_from_fluorite_A": {"tetragonal_along_a": 0.288, "polar_along_c": 0.916, "antipolar_along_c": 0.912}}, "gap_eV": {"r²SCAN+rVV10": 3.8, "HSE06": 4.91}}}, "changes": {"from": "ZrO2, stress-free", "the barrier to uniform reversal across the cation planes, in meV per formula unit": {"r²SCAN+rVV10": 42.5, "PBEsol": 25.8, "LDA": 37.4, "HSE06": 31.2, "methods_agree_on_the_sign": "yes among these, but there is no value in r²SCAN"}, "the barrier on the lowest free path found, in meV per formula unit": {"r²SCAN+rVV10": 31.5, "r²SCAN": 36.9, "PBEsol": 26.9, "LDA": 31.2, "HSE06": 43.3, "methods_agree_on_the_sign": "yes", "note": "The two paths lead to different reversed states, by different routes, which the methods can rank differently. The two paths differ in kind, as only one has its rows in step at its top."}, "the polarisation that reverses across the cation planes, in μC/cm²": {"r²SCAN+rVV10": 10.0, "PBEsol": 10.5, "LDA": 11.8, "methods_agree_on_the_sign": "yes among these, but there is no value in r²SCAN"}}, "r²SCAN+rVV10_structure_at_the_top_across_the_cation_planes": {"cell_A": [[10.583, 0.0, 0.0], [0.0, 10.11, 0.0], [0.0, 0.0, 10.103]], "fractional_positions": {"Y": "0.0126 0.0061 0.9714; 0.5015 0.5038 0.4595; 0.4888 0.7455 0.7149; 0.7233 0.4995 0.2196", "Zr": "0.0116 0.0047 0.4753; 0.9876 0.2331 0.2268; 0.9925 0.2417 0.7165; 0.0177 0.5111 0.9725; 0.0038 0.5326 0.4643; 0.9830 0.7422 0.2123; 0.9789 0.7410 0.7316; 0.2356 0.0146 0.2073; 0.2324 0.0042 0.7375; 0.2663 0.2465 0.9639; 0.2676 0.2071 0.4790; 0.2358 0.5171 0.7362; 0.2712 0.7516 0.9682; 0.2575 0.7354 0.4734; 0.5277 0.0058 0.9636; 0.5105 0.0122 0.4682; 0.4788 0.2462 0.7262; 0.5184 0.5072 0.9562; 0.4837 0.7435 0.2025; 0.7348 0.0027 0.2253; 0.7380 0.0274 0.7267; 0.7733 0.2392 0.9846; 0.7747 0.2511 0.4714; 0.7344 0.5152 0.7075; 0.7675 0.7344 0.9724; 0.7542 0.7392 0.4562", "Si": "0.2487 0.5455 0.2026; 0.5244 0.2197 0.2037", "O": "0.1379 0.1586 0.1003; 0.1242 0.1365 0.3465; 0.1245 0.1423 0.6002; 0.1282 0.1551 0.8466; 0.1815 0.4210 0.2821; 0.0556 0.4190 0.7757; 0.1946 0.4202 0.9983; 0.1396 0.6337 0.1128; 0.1100 0.6668 0.3529; 0.1191 0.6297 0.6007; 0.1274 0.6529 0.8541; 0.0607 0.9231 0.2158; 0.1849 0.9133 0.5013; 0.0514 0.9226 0.7403; 0.2113 0.9376 0.9746; 0.3969 0.1511 0.1300; 0.3562 0.0764 0.3610; 0.3740 0.0870 0.6105; 0.3791 0.0960 0.8593; 0.4192 0.3140 0.5071; 0.2931 0.3259 0.7325; 0.4451 0.3275 0.9335; 0.3669 0.5809 0.0872; 0.3481 0.6121 0.3172; 0.3525 0.5913 0.5832; 0.3782 0.5982 0.8400; 0.3057 0.8302 0.1886; 0.4356 0.8273 0.4823; 0.2969 0.8218 0.7506; 0.4558 0.8193 0.9799; 0.6293 0.1530 0.0997; 0.6010 0.1553 0.3359; 0.6258 0.1467 0.5924; 0.6346 0.1597 0.8507; 0.5268 0.3777 0.2195; 0.6957 0.4243 0.4656; 0.5614 0.4240 0.7235; 0.6940 0.4146 0.9899; 0.6175 0.6446 0.0873; 0.6098 0.6550 0.3352; 0.6333 0.6496 0.5871; 0.6355 0.6394 0.8441; 0.5514 0.9270 0.2208; 0.6869 0.9256 0.4538; 0.5670 0.9377 0.7619; 0.7068 0.9278 0.9980; 0.8738 0.1028 0.1072; 0.8758 0.0940 0.3489; 0.8788 0.1002 0.5948; 0.8766 0.1280 0.8445; 0.8169 0.3145 0.2588; 0.9757 0.3340 0.4655; 0.8175 0.3335 0.6813; 0.9473 0.3327 0.0297; 0.8817 0.5935 0.1023; 0.8714 0.6046 0.3475; 0.8755 0.6103 0.5979; 0.8739 0.5936 0.8484; 0.8029 0.8200 0.2240; 0.9324 0.8283 0.4782; 0.8082 0.8366 0.7509; 0.9538 0.8003 0.9859"}}, "notes_on_the_results": {"doubts": ["The structure found as the top of the route by the tetragonal structure lies no higher than an end of its path in HSE06 (-0.4 meV per formula unit), so it's no top there, and isn't given as a barrier.", "In r²SCAN, the reversed state of the route across the cation planes distorted past our own limits for counting it as that phase, or changed its variant. It ended 0.41 Å rms from the pure polar phase, with 8 atoms over 0.7 Å from its sites, and 45% of the way to the tetragonal phase."]}, "run_times": ["tighter r²SCAN+rVV10 relaxations of the phases in our DFT code, 10 runs (94 atoms): 48 to 207 s each on 8 vCPUs (AMD EPYC, Intel Xeon).", "one route's r²SCAN+rVV10 relaxations and elastic bands in our DFT code, with starts and steps from PET-MAD, 3 runs (94 atoms): 305 to 1,313 s each on 8 vCPUs (AMD EPYC).", "a search for paths with PET-MAD, and its r²SCAN+rVV10 saddles in our DFT code, 2 runs (94 atoms): 937 to 1,077 s each on 16 vCPUs (AMD EPYC, Intel Xeon).", "r²SCAN+rVV10 single points in our DFT code, with a search for lower electronic states and Bader charges (94 atoms): 3,043 s on 8 vCPUs (Intel Xeon).", "the phases, bands and saddle relaxed again in r²SCAN, in our DFT code, with steps from PET-MAD (94 atoms): 445 s on 8 vCPUs (AMD EPYC).", "tighter r²SCAN relaxations of the phases in our DFT code (94 atoms): 395 s on 8 vCPUs (AMD EPYC).", "r²SCAN single points in our DFT code, with a search for lower electronic states (94 atoms): 846 s on 8 vCPUs (Intel Xeon).", "the phases, bands and saddle relaxed again in PBEsol, in our DFT code, with steps from PET-MAD (94 atoms): 2,744 s on 8 vCPUs (Intel Xeon).", "tighter PBEsol relaxations of the phases in our DFT code (94 atoms): 455 s on 8 vCPUs (Intel Xeon).", "PBEsol single points in our DFT code, with a search for lower electronic states (94 atoms): 208 s on 8 vCPUs (Intel Xeon).", "the phases, bands and saddle relaxed again in LDA, in our DFT code, with steps from PET-MAD (94 atoms): 831 s on 8 vCPUs (AMD EPYC).", "tighter LDA relaxations of the phases in our DFT code (94 atoms): 128 s on 8 vCPUs (AMD EPYC).", "LDA single points in our DFT code, with a search for lower electronic states (94 atoms): 143 s on 8 vCPUs (Intel Xeon).", "HSE06 single points in our DFT code, with a search for lower electronic states (94 atoms): 5,205 s on 16 vCPUs (Intel Xeon).", "r²SCAN+rVV10 single points in our DFT code, with a search for lower electronic states and Berry phases (94 atoms): 3,207 s on 8 vCPUs (Intel Xeon).", "PBEsol single points in our DFT code, with a search for lower electronic states and Berry phases (94 atoms): 268 s on 8 vCPUs (Intel Xeon).", "LDA single points in our DFT code, with a search for lower electronic states and Berry phases (94 atoms): 202 s on 8 vCPUs (Intel Xeon)."]}